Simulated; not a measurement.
{"formula": "Sr2Mg4Ge3Si", "space_group": "P-4m2", "property": "orbital make-up of the electronic states", "method": {"name": "r²SCAN, with Löwdin's projections of the states", "program": "our DFT code", "known_error": "In our tests on 61 crystals, our DFT code and VASP agreed within 0.05 eV on a centre and 1 point on a share nine times in ten, but another choice of orbitals often changes a share by 10 to 60% of itself, and typically moves a centre by 0.1 eV, or by 0.3 for an early metal's d and 0.7 for a metal's p."}, "notes": ["Our DFT code projects the states on free atoms' orbitals, made orthogonal by Löwdin's method, and our own script averages over energy, so counts and shares are approximate.", "A shell's centre is the mean energy of the middle 80% of its filled states, over all its element's atoms, and its marks are the means around their 10% and 90% points. Its count includes its share of the bonds, so a formally empty shell has one too.", "Energies are from the Fermi level, and states are counted down to −17 eV. A shell may have gaps between its marks, so its centre is a mean and needn't be a level. Weight in a distant band can pull a mark far out, and the centre too.", "Densities of states are of both spins, and are converged to about 5%, except beside narrow peaks and in dips. Those at the Fermi level are averaged over about 0.1 eV, so beside a steep edge they take in its tail.", "The rest of the states lies in shells that aren't named, such as most elements' outer s, or in no orbital, as between the atoms. Most metals' empty p shells aren't projected on, so their neighbours' counts and shares take in part of that weight.", "The empty d shell of Sr is projected on for the shares, and not for the counts.", "The d shell of Sr is wide enough to take in part of the neighbours' states, so its weight at the Fermi level can be too high."], "values": {"filled_shells": {"Ge 4s": {"electrons_per_atom": 1.7, "centre_eV": -8.15, "lower_mark_eV": -9.3, "upper_mark_eV": -4.5}, "Ge 4p": {"electrons_per_atom": 4.2, "centre_eV": -1.93, "lower_mark_eV": -3.9, "upper_mark_eV": -0.5}, "Si 3p": {"electrons_per_atom": 3.6, "centre_eV": -2.29, "lower_mark_eV": -5.2, "upper_mark_eV": -0.6}}, "states_at_the_fermi_level_per_eV_per_atom": 0.24, "mean_states_per_eV_per_atom_in_ranges_from_the_fermi_level": {"−1.5 to 0 eV": 0.52, "−0.3 to 0 eV": 0.24, "0 to 0.3 eV": 0.19, "0 to 1.5 eV": 0.14}, "shares_at_the_fermi_level_percent": {"Ge 4p": 63, "Si 3p": 15, "Sr 4d": 12, "Ge 4s": 2, "the rest": 8}, "states_at_the_fermi_level_per_eV_per_atom_of_its_element": {"Sr 4d": 0.14, "Ge 4s": 0.018, "Ge 4p": 0.5, "Si 3p": 0.37}}, "structure": {"cell": {"a": 4.528, "c": 11.324}, "sites": [["Sr", "2g", 0, 0.5, 0.2573], ["Mg", "1a", 0, 0, 0], ["Mg", "1b", 0.5, 0.5, 0], ["Mg", "2g", 0, 0.5, 0.6311], ["Ge", "1c", 0.5, 0.5, 0.5], ["Ge", "2g", 0, 0.5, 0.8617], ["Si", "1d", 0, 0, 0.5]], "relaxed_in": "r²SCAN", "starting_structure": "a calculated one from the Alexandria database"}, "ground_state": {"method": "r²SCAN", "program": "our DFT code", "energy_above_hull_meV_per_atom": 58, "magnetic_order": "none"}, "notes_on_the_results": {"notes": ["Within 1.5 eV of the Fermi level the density of states, per eV and atom and averaged over about 0.1 eV, is highest (0.72) at −1.30 eV. It stays above half of that from −2.03 to −0.33 eV, which reaches beyond those 1.5 eV. Within 1.5 eV of the Fermi level it is lowest (0.085) at +0.65 eV."]}, "run_times": {"this_property": ["Our DFT code, r²SCAN single point with density of states, 2 runs (10 atoms, 256 k-points, 1,350-point k-mesh for the density of states): 19 to 29 s each on 16 vCPUs (AMD EPYC).", "Of these, the runs added for the analysis of the shells (methods run: r²SCAN) used 7.7 vCPU-minutes.", "Of these, the runs added for the analysis of the Fermi level (methods run: r²SCAN) used 5.1 vCPU-minutes.", "A calculation may also rest on runs that weren't added for it."]}}